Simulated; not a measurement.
{"formula": "HfMnAs", "space_group": "Pnma", "property": "magnetocrystalline anisotropy and orbital moments", "method": {"name": "r²SCAN with spin–orbit coupling, in the projected form, by second variation, summed by tetrahedra, without the spins' canting", "program": "dft", "known_error": "On 20 ferromagnetic metals in our tests, given their measured structures and orders, it had the measured easy direction for 16 and the anisotropy constant within a factor of two for 10, but another order can reverse its sign. r²SCAN has no unique form for spins that can tilt. On 60 random magnets with small cells, in the DFT code but with smearing, older PAW data and coarser k-meshes, the spin–orbit part in its multicollinear form, which we trust less, differed from the projected form's by a median of 21%, and had the other sign for 6."}, "notes": ["With so heavy an element, second variation can be a third off a self-consistent result.", "The anisotropy is for 0 K, and includes the dipolar energy. We haven't tested the orbital moments against measurements.", "The remaining notes are on the crystal's structure and ground state.", "r²SCAN can give a metal moments that are too large, or that the real one lacks, and can choose the wrong order."], "values": {"anisotropy_constant_MJ_per_m3": 0.84, "anisotropy_energy_meV_per_magnetic_atom": 0.25, "easy_axis": "a", "hard_axis": "c", "direction_is_clear_of_the_k_point_error": true, "orbital_moments_μB": {"spins along a": {"Hf": 0.014, "Mn": 0.047}, "spins along b": {"Hf": 0.002, "Mn": 0.047}}}, "structure": {"cell": {"a": 6.587, "b": 3.699, "c": 7.849}, "sites": [["Hf", "4c", 0.039, 0.25, 0.1697], ["Mn", "4c", 0.1365, 0.25, 0.5603], ["As", "4c", 0.2613, 0.25, 0.8668]], "relaxed_in": "r²SCAN", "starting_structure": "a calculated one, made by putting other elements into a structure from the Materials Project or the Crystallography Open Database and relaxing it with the learned potential PET-OMat"}, "ground_state": {"method": "r²SCAN", "program": "dft", "energy_above_hull_meV_per_atom": 5, "magnetic_order": "antiferromagnetic"}, "notes_on_the_results": {"notes": ["In the calculated order, spins are parallel out to 3.70 Å, and opposed in all of the Mn–Mn pairs at 4.44 Å and in all at 4.59 Å. The real crystal's pattern can be another.", "Spin–orbit coupling is added to the collinear state by second variation. In r²SCAN the spin moments within atomic spheres are Mn ±2.93 μB.", "The easiest direction is a. Spins along b cost 0.249 meV per magnetic atom more, and along c, the hardest, 0.387. The barrier between the first two is K = 0.84 MJ/m³, to within about 0.14 from the k-points and how they are summed.", "In meV per magnetic atom, the energy along b less that along a is made of +0.191 from spin–orbit coupling in second variation with smearing, +0.085 from removing the smearing and −0.027 from the dipolar fields between the atoms (without a sample's shape). Half the change in each element's spin–orbit energy is Hf +0.153, Mn +0.016, As +0.014. That splits what two elements cause together equally between them, and would add up to the first part if second order were exact.", "Orbital moments are means over a site's atoms, projected on orthogonalised (Löwdin) atomic orbitals, in second variation, and positive where parallel to the atom's spin.", "The dipolar part is summed over the spin density of the run without spin–orbit coupling. It leaves out each atom's field on itself, taking an atom to be all the points that lie nearest to it.", "In its projected form, r²SCAN sees the spin density only along the direction that is being tested, so a tilt of the spins away from that direction has no exchange field. Symmetry lets the spins cant when they lie along some of these directions. The projected form leaves out the energy of that canting, which can exceed the whole anisotropy, and reverse its sign.", "The finest k-mesh has 6,750 points. The directions' energies are summed on it by tetrahedra, which have no smearing but converge more slowly with the k-mesh. The density, the spin and orbital moments and the elements' shares have a Gaussian smearing of 0.1 eV. The PAW data and the cutoff, of 528 eV, are the defaults of the DFT code.", "The remaining notes are on the crystal's structure and ground state.", "Against the structure on which the magnetic orders were first compared, the lowest one's relaxation shifts atoms by up to 0.05 Å."]}, "run_times": {"this_property": ["r²SCAN single point (12 atoms, 250 k-points, spin-polarised): 40 s on 8 vCPUs (Intel Xeon).", "NumPy and SciPy, dipolar sum over the spin density: 4 s on 8 vCPUs (Intel Xeon).", "r²SCAN single point with force-theorem magnetic anisotropy, continued from the converged state, 2 runs (12 atoms, 250 k-points, spin-polarised): 5.5 min (2,000-point k-mesh for the non-self-consistent bands) and 14 min (6,750-point k-mesh for the non-self-consistent bands) on 8 vCPUs (Intel Xeon).", "Together these used 2.7 vCPU-hours."]}}